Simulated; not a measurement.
{"formula": "PrCuSe2", "space_group": "P2_1/c", "property": "refractive index and optical absorption", "method": {"name": "r²SCAN by independent particles, moved to HSE06's gap, without excitons, local fields, phonons or spin–orbit coupling", "program": "our DFT code"}, "notes": ["The 4f electrons of Pr are held in the core, so every transition from or to them is missing, and the real crystal can absorb light below these onsets.", "The onsets share the error of HSE06's gap. In our tests on 80 compounds of Cu or Ag, HSE06 missed the measured gap by 0.35 eV on average, and was usually too narrow.", "The remaining notes are on the crystal's structure and ground state.", "Pr is calculated as trivalent, with its 4f electrons held in the core, so their moment and levels are left out. Its PAW file is pslibrary's, regenerated with an added f projector that was set by agreement with VASP.", "r²SCAN puts Cu's and Ag's filled d levels too high, so such a compound's gap is typically 0.6 to 1.1 eV too narrow, and can close."], "caution": "Some of these results are doubtful; see the notes after them.", "values": {"refractive_index_at_long_wavelengths": 2.99, "electronic_permittivity": 8.91, "refractive_index_at_589_nm": 3.42, "refractive_index_at_589_nm_by_polarisation": {"at 24° from a": 3.23, "at 17° from c": 3.46, "along b": 3.57}, "birefringence_at_long_wavelengths": 0.151, "birefringence_at_589_nm": 0.346, "abbe_number": null, "onset_of_direct_absorption_at_1_per_μm_eV": 1.66, "onset_above_band_gap_eV": 0.05, "onset_of_direct_absorption_at_10_per_μm_eV": 2.43, "direct_absorption_at_589_nm_per_μm": 3.9, "efficiency_of_an_ideal_solar_cell_0.5_μm_thick_by_direct_absorption_percent": 28.1}, "structure": {"cell": {"a": 6.788, "b": 7.527, "c": 7.216, "beta": 96.86}, "sites": [["Pr", "4e", 0.1921, 0.048, 0.3], ["Cu", "4e", 0.4309, 0.6572, 0.4513], ["Se", "4e", 0.086, 0.7237, 0.4979], ["Se", "4e", 0.4065, 0.1135, 0.7229]], "relaxed_in": "r²SCAN", "starting_structure": "a measured one from the Crystallography Open Database"}, "ground_state": {"method": "r²SCAN", "program": "our DFT code", "energy_above_hull_meV_per_atom": 0, "magnetic_order_without_4f_moments": "none"}, "notes_on_the_results": {"notes": ["Every transition is moved up by 0.55 eV, which makes the least direct gap 1.60 eV, as in HSE06. That is also its band gap.", "The transition across r²SCAN's least direct gap, at Γ, is allowed: its Kane energy 2|p|²/m is 1.36 eV, as a mean over polarisations. Another strong transition lies only 0.06 eV higher, and isn't counted.", "Some polarisation reaches 1 per μm at 1.61 eV, and at 2.27 eV all of them do, a spread of 0.66 eV. The first polarisation lies at 34° from c and the last at 29° from a, 88° apart.", "Up to 9 eV, the mean ε₂, smoothed, has peaks of 9.6 at 3.2 eV, 9.7 at 3.9 eV and 9.6 at 6.4 eV.", "Light of 589 nm lies above the direct gap, so the index there is the real part of a complex one, which we haven't tested and which can change fast with the wavelength. The mean index rises by 0.3331 from 656 to 486 nm, for an Abbe number of 7.3, which doesn't count, since the crystal absorbs at or near those wavelengths.", "Sunlight (AM1.5G) offers 25.4 mA/cm² above the band gap of 1.60 eV, of which a film 500 nm thick on a mirror, with no reflection at its front, absorbs 23.5. With only the radiative loss of a perfect absorber with that gap, a film's efficiency would be 28.1%."], "on_the_method": {"known_error": "We have no test with 4f electrons held in the core, and in our tests on 54 other crystals with direct gaps over 1.2 eV, it missed the refractive index measured below the gap by 3% on average."}}, "run_times": {"this_property": ["Our DFT code, HSE06 single point with band energies (16 atoms, 48 k-points, bands at 1 k-point): 2.4 min on 32 vCPUs (AMD EPYC).", "Our DFT code, r²SCAN single point with independent-particle optics, 2 runs (16 atoms, 48 k-points): 42 s (1 k-point for the optics, 44 empty bands) and 37 min (89 empty bands) on 4 vCPUs (AMD EPYC).", "Together these used 3.8 vCPU-hours."]}}